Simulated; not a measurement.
{"formula": "NbFeAl", "space_group": "P-62m", "property": "relaxed structure and formation energy", "method": {"name": "r²SCAN", "program": "dft", "known_error": "On magnetic metals in our tests, it missed measured formation enthalpies by 0.08 eV per atom and volumes by 2% on average. Its competing phases and elements may have used any of our builds. Put on one zero, their energies agreed within 0.13 meV per atom in nine of ten, but about one magnetic run in fifty ended in another state."}, "notes": ["A learned potential took the relaxation's first steps, and DFT finished it. No distortion of lower symmetry was looked for, except any that an order of spins or orbitals brings, so the crystal may be unstable against one.", "The hull is built from a list of measured and predicted phases of these elements, in the same method. Most of those were relaxed by a learned potential and then loosely by DFT, which in a few left the potential's cell as it was.", "In our tests the cohesive energies of 22 transition metals missed by 0.4 eV per atom on average, and a compound carries its elements' errors in proportion.", "The states at the Fermi level are averaged over about 0.1 eV.", "A label such as Fe1 counts that element's sites, in the structure's order.", "The formation energy is relative to bcc Nb, ferromagnetic bcc Fe and fcc Al.", "r²SCAN puts the magnetic metals Cr, Fe and Co too low in energy beside many of their compounds, so one that has been made can seem unstable, most of all where that element is among its competing phases. In our tests, the formation energies of CoSb, Co₂P, Zr₂Co, HfCo₂, FeGe, FeSi and Cr₃Si lay about 0.1 to 0.2 eV per atom above measured ones, but those of Pt's alloys with Cr or Fe (CrPt₃, FePt, FePt₃ and Fe₃Pt) lay about as far below.", "r²SCAN can give a metal moments that are too large, or that the real one lacks, and can choose the wrong order."], "caution": "Some of these results are doubtful; see the notes after them.", "structure": {"cell": {"a": 7.075, "c": 3.035}, "sites": [["Nb", "3f", 0.3816, 0, 0], ["Fe", "1a", 0, 0, 0], ["Fe", "2d", "1/3", "2/3", 0.5], ["Al", "3g", 0.72, 0, 0.5]], "relaxed_in": "r²SCAN", "before_relaxation": {"source": "a calculated one from the Alexandria database", "space_group": "P-62m", "cell": {"a": 6.989, "c": 3.066}, "sites": [["Nb", "3f", 0.3895, 0, 0], ["Fe", "1a", 0, 0, 0], ["Fe", "2d", "1/3", "2/3", 0.5], ["Al", "3g", 0.7276, 0, 0.5]]}}, "values": {"formation_energy_eV_per_atom": -0.181, "energy_above_hull_meV_per_atom": 124, "cohesive_energy_eV_per_atom": 5.08, "band_gap_eV": 0.0, "states_at_fermi_level_per_eV_per_atom": 0.34, "unenhanced_sommerfeld_coefficient_mJ_per_K2_per_mol_of_atoms": 0.79, "density_g_per_cm3": 6.65, "volume_Å3_per_atom": 14.62, "magnetic_order": "antiferromagnetic", "kind_of_order_is_decided_in_this_method": false, "net_moment_μB_per_formula_unit": 0.0, "dimensions_of_bonding": 3, "is_polar": false, "nearest_neighbours_Å": {"Fe–Al": 2.5, "Nb–Fe": 2.68}, "neighbours": {"Nb": "5 Fe (4 at 2.68 and 1 at 2.70 Å), 6 Al (2 at 2.83 and 4 at 2.86 Å) and 2 Nb at 3.04 Å", "Fe1": "6 Al at 2.50 Å and 3 Nb at 2.70 Å", "Fe2": "3 Al at 2.57 Å, 6 Nb at 2.68 Å and 2 Fe at 3.04 Å", "Al": "4 Fe (2 at 2.50 and 2 at 2.57 Å), 6 Nb (2 at 2.83 and 4 at 2.86 Å) and 2 Al at 3.04 Å"}, "lowest_mixture_of_other_formulas": [{"formula": "Nb2FeAl3", "space_group": "P6_3/mmc", "share_of_atoms": 0.5, "formation_energy_eV_per_atom": -0.408, "structure_is_from": "Alexandria"}, {"formula": "Nb2Fe3Al", "space_group": "P6_3/mmc", "share_of_atoms": 0.5, "formation_energy_eV_per_atom": -0.202, "structure_is_from": "Alexandria"}], "energy_above_that_mixture_meV_per_atom": 124}, "notes_on_the_results": {"notes": ["Another structure of this formula, one from the Materials Project in space group Amm2, lies 121 meV per atom below the crystal. That structure has a formation energy of −0.302 eV per atom and 14.5 Å³ per atom, and is listed with 12 atoms in its primitive cell. On its own mesh of k-points, that structure's gap is zero in r²SCAN.", "The magnetic order is undecided, since the lowest states are too close to rank with confidence.", "In its magnetic order, a distortion shifts atoms by up to 0.07 Å, which is averaged out in the structure that is given."]}, "run_times": {"relaxation_and_ground_state": ["The learned potential PET-OMat, first guess at the structure, which DFT may not use (9 atoms): 7 s on 4 vCPUs (AMD EPYC).", "r²SCAN single point, 2 runs (9 atoms, spin-polarised): 1.8 min (432 k-points, light settings) and 3.4 min (128 k-points) on 4 vCPUs (Intel Xeon).", "r²SCAN relaxation, 3 runs (spin-polarised): from 12 s (9 atoms, 432 k-points, 5 steps) to 82 s (18 atoms, 6×6×6 k-mesh, 7 steps) on 16 vCPUs, summing to 2.0 min.", "r²SCAN single point, 11 runs (9 atoms): from 11 s (432 k-points, light settings) to 50 s (784 k-points, spin-polarised) on 4 vCPUs (Intel Xeon), summing to 4.9 min.", "r²SCAN single point, 18 runs (spin-polarised): from 6 s to 60 s (both of those: 18 atoms, 6×6×6 k-mesh, light settings) on 16 vCPUs, summing to 6.4 min.", "r²SCAN single point with band energies (18 atoms, 392 k-points, bands at 135 k-points, spin-polarised): 67 s on 16 vCPUs (Intel Xeon).", "Together these used 3.2 vCPU-hours."]}}